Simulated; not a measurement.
{"film": "amorphous In–Zn oxide (In:Zn = 2:1)", "defect": "one added H", "method": "Plane-wave PAW DFT in VASP 6.6.1, with the potentials In_d, Ga_d_GW, Zn, O and H, at 450 eV, in a periodic amorphous cell of about 72 metal atoms, made self-consistent at the one k-point (¼, ¼, ¼). Each run begins with a rough one in PBEsol, which in a charged cell gives a BRMIX warning, as it starts from neutral atoms. Every run is a single point at a structure that r²SCAN relaxed in our DFT code, in a cell that a learned potential had quenched. A defect's structure is a minimum from a search about one site. It needn't be the lowest there, nor its charge the stable one. The cell has one defect for about 100 O, and a uniform background cancels any charge. Its O are matched to the perfect film's by the least movement, which also names any vacant site, and a distance from the defect is from the nearest of that site and its H. r²SCAN and LAK are meta-GGAs, and HSE06 is a screened hybrid. A shift is a core electron's binding energy, as XPS sees it, less its element's mean in the perfect cell. An initial-state shift has no hole, and is that of the depth of r²SCAN's 1s level, for the metals too. A shift with the hole comes from the cost in total energy of taking an electron from one atom's O 1s, In 3d, Ga 2p or Zn 2p shell and out of the cell, while the valence electrons relax, without spin, and the atoms and the other core electrons are held. That cost less the 1s level's depth is set against its mean over eight O, or two atoms of that metal, drawn at random from the perfect cell, and the difference is added to the initial-state shift. A defect's cell is aligned with the perfect one on the levels of the half of the atoms that lie furthest from the defect. The atoms described are any hydroxyl's O, the nearest metal to any H on metal and, where electrons are trapped, the nearby metal or pair of metals whose spheres gain most s electrons in r²SCAN. Beside an H, those must also match the metals that hold the electrons in our DFT code. If that leaves no O or no metal, the most changed one is added, which is that within 4 Å whose 1s level the defect moves most, up or down. In, Ga and Zn count as bonded to O within 2.65, 2.35 and 2.5 Å, and to H within 2.45, 2.2 and 2.25, and H to O within 1.3.", "film's_making": "The film is modelled by 8 cubic, periodic and stoichiometric cells of 168 atoms, with no surface and no hydrogen of their own. A learned potential cooled each from a melt, at 30 K/ps from 1,900 to 700 K, at no pressure. Most compositions were cooled more slowly, but those like this one then tend to crystallise. r²SCAN relaxed the cells to zero pressure, though a cube keeps a shear stress of about 1 GPa, and aged them: it put a vacancy (neutral, and +2) or a proton at each O, or a hydride beside each metal atom, relaxed, undid that and relaxed again, and kept any form that was over 0.04 eV lower with no O–O or metal–metal bond. A wider search can still find lower ones. A sputtered or ALD film isn't made so, and its structure may differ.", "known_errors": "An initial-state shift can have the wrong sign beside a defect: in our first 450 or so defects, r²SCAN's hole added 0.4 to 1.0 eV at a hydroxyl, and took 0.3 to 1.0 eV from a metal with trapped electrons, 0.2 ± 0.1 from a hydride's metal and 0.1 ± 0.2 from an O beside a vacancy. Beside a charged defect that was alone, with no free carriers, the shifts would be roughly 0.2 eV higher for each positive charge and lower for each negative one, which can be 100% of them, and that isn't added. The few drawn atoms leave the zero of the shifts with a hole unsure by about 0.04 eV, or 8% of a shift of 0.5 eV. In five defects' cells, a cutoff of 600 eV or four k-points moved r²SCAN's shifts by at most 0.01 eV, or 2% of their mean size. Between gases, such shifts were within about 5% of those of PySCF with all electrons, though each metal had only two or three gases. No larger cell was tried, and no second code has repeated a film.", "lab_check": "Against hydroxyls' measured O 1s shifts in eight crystalline hydroxides and oxyhydroxides, r²SCAN's were 14% (0.16 eV) off on average, mostly too small, which passes our bar of 25%. LAK's and HSE06's were 12% off. In amorphous InGaZnO₄, ZnGa₂O₄ and ZnAl₂O₄, seven separations of O 1s from a metal's line, less the same in that metal's own oxide, were 92% (0.23 eV) off in r²SCAN, which misses that bar, though the sources themselves scatter by 0.1 to 0.3 eV. The shifts of metal–metal bonds in GaSe and InSe had the right sign and were 33% too small, but are too few for a test. No shift at a vacancy or a hydride was checked.", "series": "XPS shifts: added H atoms in amorphous In–Zn oxide (In:Zn = 2:1)", "cell": {"name": "cell 4, site 95", "atoms_with_no_defect": "In48 Zn24 O96", "side_Å": 13.02, "film's_density_g/cm³": 6.48}, "charge": "−1", "hydrogen_is": "H on metal", "atoms_within_4_Å_of_the_defect_or_described_below,_by_their_numbers_in_this_cell,_xyz_in_Å": "H 168: 0.00 0.00 0.00; In 10: 0.92 0.06 -1.57; In 45: 0.00 0.45 1.82; O 88: -2.17 0.08 1.36; Zn 62: -0.75 -2.48 -0.52; O 137: 1.02 -2.09 -1.41; O 143: -0.98 0.11 -2.78; O 122: 1.69 1.98 -1.40; O 109: 1.86 1.60 1.67; O 95: 1.38 -0.98 2.59; O 100: -1.09 -2.46 1.63; In 39: -2.46 1.94 0.45; O 106: -0.94 2.44 1.95; O 116: -2.55 -1.85 -1.02; O 157: -1.77 2.57 -1.44; Zn 65: 0.14 3.14 -1.50; O 130: 3.51 0.02 -1.26; In 12: 3.37 1.76 -0.01; In 23: -3.10 -1.90 1.22; O 117: -0.86 0.29 3.81; O 108: 1.83 -0.04 -3.55", "about_this_form": ["This form came from a search for H on metal, which usually isn't the lowest at this charge: in r²SCAN a hydroxyl beside a metal–metal bond is often lower."], "atoms": [{"line": "O 1s of atom 88", "is": "the most changed O within 4 Å", "neighbours_(and_how_many_O_each_metal_has)": "In at 2.09 Å (6 O), In at 2.19 Å (6 O), In at 2.25 Å (5 O)", "from_the_defect_Å": 2.56, "in_the_perfect_film": "In at 2.06 Å (5 O), In at 2.13 Å (5 O), In at 2.28 Å (6 O), Zn at 2.40 Å (5 O)", "moved_from_there_Å": 1.85, "initial-state_shift_in_r²SCAN_eV": -0.84, "of_which_the_change_from_the_perfect_film_eV": -0.97, "shift_with_the_hole_eV": {"r²SCAN": -1.02, "LAK": -1.04, "HSE06": -1.04}}, {"line": "In 3d of atom 10", "is": "the nearest metal to an H on metal", "neighbours": "O at 2.08, 2.15, 2.19, 2.25 and 2.61 Å; H at 1.82 Å; nearest metal In at 3.04 Å", "from_the_defect_Å": 1.82, "in_the_perfect_film": "O at 2.06, 2.13, 2.13, 2.16 and 2.28 Å; nearest metal Zn at 2.99 Å", "moved_from_there_Å": 0.37, "initial-state_shift_in_r²SCAN_eV": 0.28, "of_which_the_change_from_the_perfect_film_eV": 0.19, "shift_with_the_hole_eV": {"r²SCAN": 0.06, "LAK": 0.06, "HSE06": 0.09}}], "other_atoms_within_4_Å": {"columns": "the atom (and its neighbours), its distance from the defect in Å, its initial-state shift in r²SCAN, and the change in that from the perfect film, in eV", "rows": ["In 45 (5 O and 1 H, was 5 O) 1.87 -0.03 0.26", "Zn 62 (4 O, was 5 O) 2.64 0.55 0.39", "O 137 (In3Zn) 2.72 0.19 0.05", "O 143 (In4) 2.95 0.09 -0.05", "O 122 (In2Zn) 2.95 -0.20 -0.08", "O 109 (In4) 2.97 -0.11 -0.06", "O 95 (In3) 3.09 -0.63 -0.07", "O 100 (In2Zn2) 3.15 0.06 -0.13", "In 39 (6 O) 3.16 -0.55 -0.29", "O 106 (In4) 3.26 -0.36 -0.09", "O 116 (In3Zn, was In2Zn) 3.32 -0.10 0.24", "O 157 (In2Zn2) 3.44 0.03 0.28", "Zn 65 (4 O) 3.48 -0.39 0.11", "O 130 (In4, was In3) 3.73 -0.05 0.18", "In 12 (6 O) 3.80 -0.05 0.12", "In 23 (6 O, was 5 O) 3.83 -0.32 -0.34", "O 117 (In3Zn) 3.92 0.24 -0.21", "O 108 (In4) 3.99 0.26 -0.08"]}, "initial-state_shifts_in_r²SCAN_of_the_cell's_96_O": {"mean_change_from_the_perfect_film_of_the_13_within_4_Å_eV": -0.08, "greatest_eV": {"here": 0.54, "at_the_same_sites_in_the_perfect_film": 0.6}, "number_over_+0.8_eV": {"here": 0, "at_the_same_sites_in_the_perfect_film": 0}}, "rough_addition_to_the_shifts_beside_the_defect_if_it_were_alone,_with_no_background_or_free_carriers,_as_a_point_charge_in_the_film's_calculated_static_permittivity_eV": -0.18, "mean_seconds_for_one_hole_on_16_vCPUs,_with_the_last_two_starting_from_r²SCAN's_orbitals": {"the start in PBEsol": 250, "r²SCAN": 591, "LAK": 778, "HSE06": 2721}, "run_times": ["r²SCAN ground state, with core levels and field gradients, in VASP, 2 runs (168 to 169 atoms): 620 to 707 s each on 16 vCPUs (AMD EPYC, Intel Xeon).", "single points with a core hole in r²SCAN, then LAK, then HSE06, in VASP, 2 runs (169 atoms): 3,750 to 4,936 s each on 16 vCPUs (AMD EPYC).", "LAK ground state, with core levels and field gradients, in VASP (169 atoms): 786 s on 16 vCPUs (AMD EPYC).", "HSE06 ground state, with core levels and field gradients, in VASP (169 atoms): 2,148 s on 16 vCPUs (Intel Xeon)."]}